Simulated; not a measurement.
{"material": "amorphous Nb₀.₈Tb₀.₂O₂.₃ on GaN", "family": "amorphous insulators on GaN and silicon carbide", "design": {"channel": "GaN", "host": "Nb", "guest": "Tb", "share": 0.2, "nitrogen": 0}, "what": "one cell of amorphous Nb₀.₈Tb₀.₂O₂.₃", "formula": "Nb24Tb6O69", "method": "Quenched from the melt with the learned potential PET-MAD, which also gave the vibrations, and relaxed with its cell in r²SCAN (our DFT code). The gap with vibrations is from one snapshot, so its difference from the gap at rest is noisy. A gap is at Γ. It passes over one filled level for every 20 anions, and up to as many empty ones that are spread over fewer than ten atoms. The number of empty levels that are passed over is 0 in r²SCAN, 0 in HSE06, and in dielectric-dependent PBE0 0 at rest and 3 in the snapshot. So those four gaps may not all end on the same level. With no empty level passed over in each, and the same filled ones, the gaps would be 3.45, 4.48, 5.25 and 4.61 eV. Our DFT code is version 0.2.0, and VASP is version 6.6.1, in our patched build r10. PET-MAD gives forces in two ways, as the gradient of its energy and by a quicker direct prediction, which needn't agree with it. This cell was quenched with the gradient, and the glasses in the method's own check against measurements with the direct forces. The optical permittivity is from r²SCAN in VASP.", "check_against_measurements": {"summary": "Barriers for holes were compared with 18 photoemission values from three groups, mostly of simple oxides on GaN. A change of insulator within one group's values was 0.63 eV off, against 1.03 eV for predicting no change, but among the metal oxides alone it was hardly better than predicting no change. Barriers for electrons failed the same check (1.6 eV off, no better than no change), and oxynitrides, the interface's own dipole and the other properties are unchecked.", "properties": {"barrier for holes": {"bar": "missed, with an error in a change of 0.63 eV, where 0.5 was allowed and predicting no change gives 1.03", "least_change_taken_as_resolved": "0.65 eV"}}, "failed": {"barrier for electrons": "an error in a change of 1.63 eV, against a bar of 0.50 and 1.60 for predicting no change"}}, "known_limit": "Against 12 measured cases on GaN and SiC, ten of this method's conduction edges were within about 0.8 eV, as often high as low. MgO's was about 3 eV too low, and that of an oxide of Al and Ti 1.5 eV too high. So a change in the barrier for electrons between insulators was no better than predicting none. Where our DFT code holds a lanthanide's 4f shell in the core, it uses pslibrary's PAW files with an added f projector. That projector was set by agreement with VASP, so a repeat in VASP isn't wholly independent.", "caveats": ["The learned potential treated Tb as Y. DFT has Tb with its 4f shell in the core, so the edges leave out any 4f levels.", "By our own rule, a cell is partly crystallised if its cations' strongest Bragg peak is over half a perfect crystal's. Glassy ones have 0.15 to 0.4 of it, and some lie between.", "The hybrid's gaps of these glasses can miss those of real films by about 2 eV either way. Silica's is 9.9 eV against a measured 8.9 (Afanas'ev and Stesmans, 2000), and MgO's barriers on GaN are 2.3 eV for holes and 0.1 for electrons, against a measured 1.2 and 2.8 (Supardan and colleagues, 2019)."], "quench_ps": 13.8, "partly_crystallised": false, "density_g_cm3": 4.677, "optical_permittivity_zz": 3.979, "gap_ev": {"r2scan": 3.453, "hse06": 4.476, "dielectric_dependent_pbe0": 5.253, "dielectric_dependent_pbe0_with_vibrations": null}, "cations": {"Nb": {"anions_around": 5.292, "median_bond_angstrom": 1.935}, "Tb": {"anions_around": 7.167, "median_bond_angstrom": 2.332}}, "largest_force_left_ev_angstrom": 0.049, "structure_from_learned_potential": {"lattice_angstrom": [[11.48, 0.0, 0.0], [0.0, 11.48, 0.0], [0.0, 0.0, 11.48]], "sites_fractional": [["O", 0.3144, 0.6299, 0.2554], ["Nb", 0.0116, 0.2229, 0.2576], ["Nb", 0.3585, 0.1662, 0.6612], ["O", 0.7352, 0.3048, 0.625], ["O", 0.4606, 0.6653, 0.4551], ["O", 0.5175, 0.3329, 0.0782], ["O", 0.3224, 0.5494, 0.674], ["Nb", 0.5199, 0.0484, 0.2521], ["O", 0.2038, 0.165, 0.7079], ["O", 0.8156, 0.803, 0.7184], ["Nb", 0.0934, 0.6582, 0.9833], ["O", 0.0835, 0.3321, 0.3625], ["O", 0.8334, 0.0792, 0.8103], ["O", 0.3286, 0.4393, 0.9577], ["O", 0.9865, 0.8313, 0.5336], ["Nb", 0.3616, 0.3379, 0.0757], ["O", 0.122, 0.5218, 0.0801], ["O", 0.7157, 0.4721, 0.078], ["Nb", 0.866, 0.4647, 0.3605], ["O", 0.3724, 0.09, 0.3366], ["O", 0.5329, 0.2308, 0.2881], ["Nb", 0.6621, 0.7344, 0.7401], ["O", 0.292, 0.2314, 0.5131], ["O", 0.068, 0.6567, 0.651], ["Tb", 0.6748, 0.3092, 0.1774], ["O", 0.419, 0.3057, 0.7354], ["O", 0.4296, 0.4186, 0.4149], ["O", 0.0654, 0.7667, 0.0926], ["Nb", 0.3132, 0.0323, 0.007], ["O", 0.8405, 0.8881, 0.3535], ["Nb", 0.9798, 0.8007, 0.7128], ["O", 0.131, 0.1116, 0.2401], ["O", 0.6529, 0.6763, 0.589], ["O", 0.5362, 0.4687, 0.61], ["O", 0.6443, 0.004, 0.926], ["O", 0.2922, 0.1895, 0.0463], ["O", 0.1152, 0.2914, 0.8927], ["Nb", 0.5906, 0.3421, 0.7009], ["O", 0.0354, 0.9438, 0.7312], ["O", 0.8803, 0.3621, 0.9069], ["O", 0.5949, 0.689, 0.2898], ["Tb", 0.0974, 0.2173, 0.533], ["Nb", 0.0917, 0.5354, 0.5517], ["O", 0.5907, 0.8793, 0.7344], ["O", 0.966, 0.1028, 0.9924], ["Nb", 0.4274, 0.2583, 0.4115], ["Nb", 0.4115, 0.7434, 0.9554], ["O", 0.4062, 0.1076, 0.8599], ["Nb", 0.6637, 0.6352, 0.4204], ["O", 0.0222, 0.317, 0.1234], ["O", 0.2371, 0.5242, 0.4634], ["Nb", 0.9772, 0.783, 0.3877], ["O", 0.9552, 0.1506, 0.419], ["O", 0.1255, 0.3977, 0.6293], ["Tb", 0.2452, 0.4099, 0.7911], ["O", 0.7373, 0.1745, 0.0713], ["O", 0.6203, 0.1571, 0.7419], ["O", 0.6836, 0.0768, 0.2992], ["O", 0.8479, 0.9241, 0.0589], ["O", 0.4517, 0.7428, 0.1116], ["Tb", 0.04, 0.9617, 0.106], ["Nb", 0.4218, 0.7386, 0.286], ["O", 0.8416, 0.3159, 0.2952], ["Tb", 0.0472, 0.1155, 0.824], ["O", 0.4808, 0.0498, 0.1022], ["Nb", 0.5391, 0.0257, 0.8084], ["O", 0.7805, 0.0591, 0.5385], ["Nb", 0.0294, 0.4028, 0.9721], ["Nb", 0.7806, 0.496, 0.9383], ["O", 0.1018, 0.5122, 0.864], ["Nb", 0.395, 0.5359, 0.5334], ["Nb", 0.2263, 0.9857, 0.3325], ["Nb", 0.8035, 0.0563, 0.9863], ["O", 0.9083, 0.0848, 0.2228], ["O", 0.8229, 0.6647, 0.3995], ["O", 0.9415, 0.4727, 0.5067], ["O", 0.0736, 0.8858, 0.3022], ["Nb", 0.8282, 0.0468, 0.3662], ["O", 0.0663, 0.6449, 0.4013], ["O", 0.5183, 0.691, 0.8456], ["Tb", 0.1638, 0.503, 0.2669], ["O", 0.4298, 0.0264, 0.654], ["O", 0.5138, 0.8968, 0.2942], ["O", 0.3094, 0.8439, 0.3556], ["O", 0.6902, 0.4807, 0.3777], ["Nb", 0.7988, 0.1551, 0.6663], ["O", 0.0145, 0.7426, 0.8596], ["O", 0.9241, 0.563, 0.9872], ["O", 0.6527, 0.4081, 0.8293], ["O", 0.2561, 0.6949, 0.9416], ["O", 0.1704, 0.0051, 0.9398], ["O", 0.9555, 0.1974, 0.663], ["O", 0.9535, 0.524, 0.2508], ["O", 0.4091, 0.9001, 0.9197], ["O", 0.7351, 0.6284, 0.8466], ["O", 0.5122, 0.2265, 0.5409], ["O", 0.2611, 0.958, 0.1435], ["O", 0.175, 0.0382, 0.4682], ["O", 0.2984, 0.3749, 0.2194]]}, "structure_after_r2scan": {"lattice_angstrom": [[11.358, 0.007, -0.036], [0.007, 11.669, -0.028], [-0.036, -0.028, 11.485]], "sites_fractional": [["O", 0.3148, 0.6341, 0.2652], ["Nb", 0.0076, 0.2198, 0.2455], ["Nb", 0.3638, 0.1788, 0.6178], ["O", 0.7336, 0.2998, 0.6164], ["O", 0.4215, 0.6842, 0.4821], ["O", 0.5136, 0.3253, 0.0576], ["O", 0.2926, 0.543, 0.6693], ["Nb", 0.5185, 0.0437, 0.2655], ["O", 0.2133, 0.1905, 0.6901], ["O", 0.8127, 0.8085, 0.7325], ["Nb", 0.097, 0.6504, 0.9856], ["O", 0.0514, 0.3508, 0.3599], ["O", 0.8373, 0.0724, 0.7997], ["O", 0.3112, 0.4178, 0.9641], ["O", 0.9826, 0.8375, 0.5399], ["Nb", 0.359, 0.3281, 0.0821], ["O", 0.1214, 0.5158, 0.082], ["O", 0.7094, 0.4629, 0.0711], ["Nb", 0.891, 0.4414, 0.3578], ["O", 0.3745, 0.0845, 0.3444], ["O", 0.5166, 0.2383, 0.2709], ["Nb", 0.6618, 0.736, 0.7468], ["O", 0.2816, 0.2557, 0.4781], ["O", 0.0682, 0.6648, 0.6557], ["Tb", 0.6737, 0.2941, 0.162], ["O", 0.4208, 0.2927, 0.7282], ["O", 0.4537, 0.4472, 0.4099], ["O", 0.0692, 0.7548, 0.099], ["Nb", 0.3151, 0.0258, 0.0154], ["O", 0.8462, 0.9003, 0.3459], ["Nb", 0.9813, 0.7987, 0.7197], ["O", 0.1428, 0.1353, 0.2674], ["O", 0.6574, 0.6717, 0.5952], ["O", 0.5275, 0.4741, 0.6217], ["O", 0.6493, 0.9903, 0.9088], ["O", 0.2919, 0.1846, 0.0525], ["O", 0.1081, 0.285, 0.8851], ["Nb", 0.5894, 0.3403, 0.6923], ["O", 0.0486, 0.9344, 0.7366], ["O", 0.878, 0.3574, 0.9056], ["O", 0.5842, 0.6737, 0.3254], ["Tb", 0.092, 0.2277, 0.5237], ["Nb", 0.1009, 0.5404, 0.5611], ["O", 0.5735, 0.8704, 0.7305], ["O", 0.9688, 0.0898, 0.983], ["Nb", 0.4119, 0.2986, 0.379], ["Nb", 0.4162, 0.7397, 0.9734], ["O", 0.4204, 0.0943, 0.8824], ["Nb", 0.6907, 0.6319, 0.435], ["O", 0.0357, 0.3096, 0.1148], ["O", 0.2359, 0.5096, 0.4591], ["Nb", 0.9834, 0.7903, 0.3936], ["O", 0.9465, 0.1586, 0.4129], ["O", 0.1115, 0.3977, 0.6303], ["Tb", 0.2419, 0.3863, 0.7837], ["O", 0.7374, 0.1616, 0.0556], ["O", 0.6232, 0.1538, 0.733], ["O", 0.6829, 0.0968, 0.294], ["O", 0.8477, 0.9153, 0.0515], ["O", 0.4554, 0.7468, 0.1304], ["Tb", 0.0397, 0.9481, 0.1006], ["Nb", 0.4206, 0.7424, 0.3045], ["O", 0.8424, 0.3084, 0.2697], ["Tb", 0.0541, 0.1104, 0.8156], ["O", 0.4789, 0.0364, 0.1152], ["Nb", 0.5371, 0.0256, 0.7989], ["O", 0.778, 0.0564, 0.5315], ["Nb", 0.0305, 0.4007, 0.9672], ["Nb", 0.7782, 0.4894, 0.9339], ["O", 0.1063, 0.5051, 0.8636], ["Nb", 0.3892, 0.5435, 0.5397], ["Nb", 0.2243, 0.9937, 0.3438], ["Nb", 0.8051, 0.0441, 0.9739], ["O", 0.9174, 0.0828, 0.2135], ["O", 0.8319, 0.6938, 0.4007], ["O", 0.9481, 0.4967, 0.5076], ["O", 0.0744, 0.9003, 0.3058], ["Nb", 0.827, 0.0524, 0.3616], ["O", 0.0796, 0.6598, 0.4052], ["O", 0.5285, 0.695, 0.8659], ["Tb", 0.1606, 0.5154, 0.2704], ["O", 0.4245, 0.0395, 0.6488], ["O", 0.5254, 0.8954, 0.3101], ["O", 0.3092, 0.8532, 0.3593], ["O", 0.7246, 0.48, 0.396], ["Nb", 0.7971, 0.151, 0.6598], ["O", 0.0165, 0.7396, 0.8667], ["O", 0.9239, 0.5544, 0.9854], ["O", 0.6526, 0.3992, 0.8233], ["O", 0.2627, 0.6805, 0.9543], ["O", 0.1751, 0.0013, 0.9393], ["O", 0.9556, 0.1927, 0.6568], ["O", 0.9507, 0.5335, 0.2543], ["O", 0.3968, 0.8893, 0.9352], ["O", 0.7371, 0.6181, 0.8381], ["O", 0.4961, 0.2452, 0.5207], ["O", 0.2473, 0.9677, 0.1532], ["O", 0.1791, 0.0454, 0.4839], ["O", 0.307, 0.3673, 0.2409]]}, "notes_on_the_results": {"why_null": "Values of dielectric_dependent_pbe0_with_vibrations that aren't known to be sound are left out."}, "run_times": ["r²SCAN and HSE06 on the channel's crystal in our DFT code (4 atoms): 11 s on 16 vCPUs (Intel Xeon).", "melt and quench of the insulator on the channel with PET-MAD, 10 runs (276 atoms): 1,128 to 3,268 s each on 16 vCPUs (AMD EPYC, Intel Xeon).", "r²SCAN relaxation of the stack in our DFT code, 10 runs (366 atoms): 390 to 1,088 s each on 16 vCPUs (AMD EPYC, Intel Xeon).", "melt, quench and vibrations of the glass with PET-MAD, on its energy's gradient, 6 runs (99 atoms): 2,716 to 3,591 s each on 4 vCPUs (AMD EPYC).", "r²SCAN relaxation of the glass in our DFT code, 6 runs (99 atoms): 155 to 1,109 s each on 16 vCPUs (AMD EPYC, Intel Xeon).", "levels of the glass in our DFT code, once with HSE06 and twice with dielectric-dependent PBE0, 6 runs (99 atoms): 254 to 998 s each on 16 vCPUs (AMD EPYC, Intel Xeon)."]}